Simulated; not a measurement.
{"formula": "TiRuF6", "space_group": "R-3", "property": "orbital make-up of the electronic states", "method": {"name": "r²SCAN+U (U = 1.4 eV on Ti), with Löwdin's projections of the states", "program": "our DFT code", "known_error": "In our tests on eleven compounds of Cr to Ni, VASP's U, which acts on other orbitals than our DFT code's, gave the d states 1 to 9 points more of the valence edge, in one made the lowest empty state another band's, and moved the d states' centre up by up to 0.4 eV and the anion's p down by up to 0.6 in the five where those were compared, while another choice of orbitals often changes a share by 10 to 60% of itself."}, "notes": ["Our DFT code projects the states on free atoms' orbitals, made orthogonal by Löwdin's method, and our own script averages over energy, so counts and shares are approximate.", "A shell's centre is the mean energy of the middle 80% of its filled states, over all its element's atoms, and its marks are the means around their 10% and 90% points. Its count includes its share of the bonds, so a formally empty shell has one too.", "What a shell has below the lowest energy that is counted, as in the 2s bands of N, O and F, is left out, so its count can be short.", "Energies are from the valence-band top, and states are counted down to −12 eV. A shell may have gaps between its marks, so its centre is a mean and needn't be a level. Weight in a distant band can pull a mark far out, and the centre too.", "The U lowers the filled states of the shell that it acts on and raises the empty ones, so these figures depend on its size.", "The shares of the highest filled and the lowest empty state are means over any states that are degenerate with them. Those within 0.3 eV can differ, since a flatter band nearby can outweigh that state.", "The rest of the states lies in shells that aren't named, such as most elements' outer s, or in no orbital, as between the atoms. Most metals' empty p shells aren't projected on, so their neighbours' counts and shares take in part of that weight.", "The remaining notes are on the crystal's structure and ground state.", "In our tests on five chlorides and bromides, the gap in r²SCAN with a U was up to 1.5 eV too narrow. We have tested no fluoride, whose gap may be several eV too narrow."], "values": {"filled_shells": {"Ti 3d": {"electrons_per_atom": 1.8, "centre_eV": -6.3, "lower_mark_eV": -8.3, "upper_mark_eV": -0.2}, "Ru 4d": {"electrons_per_atom": 6.4, "centre_eV": -1.02, "lower_mark_eV": -7.2, "upper_mark_eV": -0.1}, "F 2p": {"electrons_per_atom": 5.5, "centre_eV": -6.24, "lower_mark_eV": -7.9, "upper_mark_eV": -5.1}}, "shares_within_0.3_eV_of_the_valence_band_top_percent": {"Ru 4d": 85, "F 2p": 10, "Ti 3d": 5, "the rest": 1}, "shares_within_0.3_eV_of_the_conduction_band_bottom_percent": {"Ti 3d": 75, "F 2p": 11, "Ru 4d": 10, "the rest": 4}, "shares_of_the_highest_filled_state_percent": {"Ru 4d": 87, "F 2p": 13, "the rest": 1}, "shares_of_the_lowest_empty_state_percent": {"Ti 3d": 67, "Ru 4d": 22, "F 2p": 6, "the rest": 5}}, "structure": {"cell": {"a": 5.123, "c": 13.739}, "sites": [["Ti", "3a", 0, 0, 0], ["Ru", "3b", 0, 0, 0.5], ["F", "18f", 0.0148, 0.3863, 0.7462]], "relaxed_in": "r²SCAN+U (U = 1.4 eV on Ti)", "starting_structure": "a calculated one from the Alexandria database"}, "ground_state": {"method": "r²SCAN+U", "program": "our DFT code", "energy_above_hull_meV_per_atom": 69, "magnetic_order": "none"}, "run_times": {"this_property": ["Our DFT code, r²SCAN+U single point with density of states (8 atoms, 7×7×7 k-mesh, 13×13×13 k-mesh for the density of states): 12 s on 16 vCPUs (AMD EPYC)."]}}